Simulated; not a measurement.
{"fragment": "Cl", "formula": "Cl", "covered_by": "N(CH3)2*, 4 in the cell, or 3.5 a nm²", "face": "NiSi(111)", "about": "Part of a network of reactions for the thermal atomic layer deposition of NiSi on itself. The slab was cut from the crystal at rev-vdW-DF2's lattice (a = 5.156, b = 3.364, c = 5.600 Å), and is 8.2 Å thick, with its lowest 57% of atoms held and Ni and Si outermost. In rev-vdW-DF2 it had the lowest surface energy, by only 1 to 3%, of 39 endings of 9 low-index faces that aren't polar, each in its smallest cell, at chemical potentials midway between those of the film's equilibria with its two neighbouring solids. In rev-vdW-DF2's tests of this slab with Cl, CO and an adatom, a finer k-mesh than the energies' moved an energy of adsorption by up to 0.01 eV (0.8%), a wider cell (where the site was the same) by 0.009 eV (0.7%), and more held layers by 0.03 eV (2.3%), where the percentages are of those energies' mean size.", "method": "Plane-wave PAW DFT in our DFT code. rev-vdW-DF2 made the structures and vibrations, from starts that learned potentials proposed, and r²SCAN+rVV10, optB88-vdW and RPBE are single points on those structures. optB88-vdW is close kin to rev-vdW-DF2, so their agreement shows little. RPBE has no dispersion, so it binds large fragments too weakly, to the slab and to each other. A star marks what is adsorbed. Energies are electronic, with no zero-point energy unless they say so. PET-MAD ran with D3 dispersion. The slab is Ni42Si48, with its lowest 51 atoms held, in a cell of 1.16 nm² by 25 Å, with a dipole correction. Its k-mesh is 2×2 shifted for structures and 3×3 shifted for energies, which are extrapolated from a Gaussian smearing of 0.2 eV. Each energy had a search for lower electronic states. rev-vdW-DF2's also tested for a magnet, and the other methods have spin only where it found one. In a bond or a structure the slab's atoms are marked (s) and the layer's (l), and z is from the slab's highest atom under the layer alone. Atoms count as bonded within 1.22 times the sum of their covalent radii plus 0.1 Å, and hollows of different stacking aren't told apart. Wavenumbers are with the slab held still, so by the reduced mass the stretch of a bond to one of its atoms is too low, by up to about half where that atom is much the lighter. The layer is held still too, so the stretch of a heavy atom's bond to one of its light atoms can be several times too low. The layer's copies are spectators, and whatever the equation names is added to them. Every structure has that same count, which stay whole on the slab but are arranged anew, and its energy is taken against the layer alone, as its own search arranged it, which needn't be the lowest way. What is added can squeeze the spectators into the rest of a small cell, which can cost more than on a wide face at this coverage. Only a metal atom that is added, bare or in a complex, may bond to spectators, and not if one of its ligands is their like. Any other bond to one counts as another species, and so as another step. Whether such a layer would form, or last at a process's temperature, isn't tested here.", "the_layer_alone_in_rev-vdW-DF2": {"copies_by_their_bonds": {"N to 1 Si": 4}}, "known_errors": ["Against 9 binding energies of H, O and small molecules on Ru, Rh and Ir, derived from measurements, the mean absolute error was 0.33 eV (29% of the mean size) in rev-vdW-DF2, 0.49 (43%) in r²SCAN+rVV10, 0.33 (29%) in optB88-vdW and 0.29 (25%) in RPBE. In rev-vdW-DF2, all of them were too strong. RPBE's error is mostly that of NH₃ and two alkanes, which it binds too weakly or not at all. In rev-vdW-DF2, 7 differences between them of over 0.2 eV (0.61 on average) were 25% off, and 100% had the right sign. So rev-vdW-DF2 missed our pass mark (0.2 eV and 25%, with differences under 50% off and 85% right in sign). Trends between faces are barely tested. No measured case had a halogen, a precursor or a large ligand, or was on Mo or a compound.", "That check is of clean faces. Among spectators only two values were checked, water's binding among O on Ru and CO's barrier to burning among O on Rh (with 0.44 of a layer, against the measured 0.5), and the mean absolute error was 0.18 eV (20% of the mean size) in rev-vdW-DF2, 0.33 (37%) in r²SCAN+rVV10, 0.18 (21%) in optB88-vdW and 0.27 (30%) in RPBE. These are too few for a pass.", "A lower arrangement may exist. A fragment that is no step's reactant has seldom had such a start.", "Of 161 random states and tops on covered faces, a search twice as long from another seed found one lower by over 0.1 eV for 29 (18%), by 1.12 eV at most, and only a higher one for 25. It found one for 1 of the 2 that had none.", "In 14 random cases with no spin in the narrower cells, VASP's r²SCAN+rVV10 gave the saddles' heights over their two ends within 0.008 eV of this program's on average (1.0% of their mean size), and 0.04 eV at worst."], "search": "The learned potential PET-MAD relaxed 62 starts, and then 32 changes to the lowest. Another learned potential relaxed the lowest again. DFT relaxed 5 of the proposed structures.", "reaction": "Cl(g) → Cl*", "its_energy_eV": {"covered": {"rev-vdW-DF2": -3.5, "r²SCAN+rVV10": -3.61, "optB88-vdW": -3.5, "RPBE": -2.82, "range": "0.79 eV, 24% of their mean size (0.11 eV without RPBE)", "signs": "agree"}, "clean": {"rev-vdW-DF2": -3.84, "r²SCAN+rVV10": -3.98, "optB88-vdW": -3.82, "RPBE": -3.45}}, "rise_from_the_clean_face_eV": {"rev-vdW-DF2": 0.34, "r²SCAN+rVV10": 0.37, "optB88-vdW": 0.32, "RPBE": 0.63, "range": "0.31 eV, 75% of their mean size (0.05 eV without RPBE)", "signs": "agree"}, "in_rev-vdW-DF2": {"bonded": "Cl to 1 Si", "bonded_on_the_clean_face": "Cl to 1 Si", "bonds_to_the_slab_Å": {"Cl1–Si(s)": [2.17]}, "bader_charge_e": -0.74, "work_function_eV": {"the_layer_alone": 3.69, "with_it": 3.83}, "to_the_nearest_spectators_Å": ["Cl1–H(l) 2.72", "Cl1–H(l) 2.81", "Cl1–H(l) 2.97"], "structure_Å": "Cl1 0.00 0.00 1.82; Si(s) 0.65 -0.25 -0.24; H(l) -1.10 -2.30 2.77; H(l) 1.94 1.41 3.27; H(l) -2.88 -0.67 2.10"}, "run_times": ["a search for a fragment's layers with the learned potential PET-MAD (162 atoms): 6,460 s on 16 vCPUs (AMD EPYC).", "anneals by molecular dynamics, and relaxations with a learned potential, and not DFT (126 atoms): 98 s on one shared H100.", "relaxations with a learned potential, and not DFT, 2 runs (126 to 127 atoms): 2 s each on one shared H100.", "rev-vdW-DF2 relaxation of a slab in our DFT code, 10 runs (126 to 127 atoms): 151 to 641 s each on 16 vCPUs (AMD EPYC, Intel Xeon).", "rev-vdW-DF2 single point on a slab in our DFT code, with a search for lower electronic states, 3 runs (126 to 127 atoms): 36 to 305 s each on 16 vCPUs (AMD EPYC, Intel Xeon).", "a search for a fragment's poses with the learned potential PET-MAD (91 atoms): 114 s on 16 vCPUs (AMD EPYC).", "a search for a fragment's poses among spectators with the learned potential PET-MAD (127 atoms): 843 s on 16 vCPUs (Intel Xeon).", "r²SCAN+rVV10 single point on a slab in our DFT code, with a search for lower electronic states, 2 runs (126 to 127 atoms): 143 to 253 s each on 16 vCPUs (AMD EPYC).", "optB88-vdW single point on a slab in our DFT code, with a search for lower electronic states, 2 runs (126 to 127 atoms): 72 to 121 s each on 16 vCPUs (AMD EPYC, Intel Xeon).", "RPBE single point on a slab in our DFT code, with a search for lower electronic states, 2 runs (126 to 127 atoms): 45 to 117 s each on 16 vCPUs (AMD EPYC, Intel Xeon).", "rev-vdW-DF2 force constants of an adsorbate by finite differences in our DFT code (127 atoms): 135 s on 16 vCPUs (Intel Xeon)."]}